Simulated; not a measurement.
{"formula": "As2Se3", "space_group": "P-1", "property": "relaxed structure and formation energy", "method": {"name": "r²SCAN+rVV10", "program": "dft", "known_error": "On layered crystals in our tests, it missed measured formation enthalpies by 0.08 eV per atom and volumes by 1.9% on average. Its competing phases and elements may have used any of our builds. Put on one zero, their energies agreed within 0.13 meV per atom in nine of ten, but about one magnetic run in fifty ended in another state."}, "notes": ["A learned potential took the relaxation's first steps, and DFT finished it. No distortion of lower symmetry was looked for, except any that an order of spins or orbitals brings, so the crystal may be unstable against one.", "The hull is built from a list of measured and predicted phases of these elements, in the same method. Most of those were relaxed by a learned potential and then loosely by DFT, which in a few left the potential's cell as it was.", "A label such as As1 counts that element's sites, in the structure's order.", "The formation energy is relative to grey As and trigonal Se.", "The gap in r²SCAN+rVV10 is typically 20 to 30% too narrow, by our tests."], "caution": "Some of these results are doubtful; see the notes after them.", "structure": {"cell": {"a": 6.063, "b": 9.103, "c": 10.547, "alpha": 102.12, "beta": 102.63, "gamma": 89.73}, "sites": [["As", "2i", 0.0573, 0.1292, 0.1643], ["As", "2i", 0.1786, 0.8173, 0.3373], ["As", "2i", 0.3925, 0.6878, 0.6667], ["As", "2i", 0.3942, 0.3701, 0.8275], ["Se", "2i", 0.0545, 0.2848, 0.8804], ["Se", "2i", 0.0854, 0.0779, 0.3829], ["Se", "2i", 0.2316, 0.3792, 0.2438], ["Se", "2i", 0.2604, 0.4275, 0.6104], ["Se", "2i", 0.3219, 0.7824, 0.8853], ["Se", "2i", 0.4955, 0.881, 0.2551]], "relaxed_in": "r²SCAN+rVV10", "before_relaxation": {"source": "a guess, made by putting other elements into another crystal's structure, and relaxing or resizing it with learned potentials", "space_group": "P-1", "cell": {"a": 6.135, "b": 9.251, "c": 11.06, "alpha": 100.47, "beta": 103.46, "gamma": 90.01}, "sites": [["As", "2i", 0.0551, 0.1409, 0.1774], ["As", "2i", 0.1779, 0.8222, 0.333], ["As", "2i", 0.3887, 0.6767, 0.6656], ["As", "2i", 0.3974, 0.3604, 0.8212], ["Se", "2i", 0.0656, 0.2706, 0.8722], ["Se", "2i", 0.0889, 0.0778, 0.3836], ["Se", "2i", 0.2332, 0.3843, 0.2511], ["Se", "2i", 0.2585, 0.4206, 0.6137], ["Se", "2i", 0.3181, 0.7671, 0.8717], ["Se", "2i", 0.4858, 0.8837, 0.2498]]}}, "values": {"formation_energy_eV_per_atom": -0.116, "energy_above_hull_meV_per_atom": 21, "cohesive_energy_eV_per_atom": 2.96, "band_gap_eV": 1.42, "gap_is_direct": false, "least_direct_gap_eV": 1.7, "density_g_per_cm3": 4.63, "volume_Å3_per_atom": 27.74, "magnetic_order": "none", "dimensions_of_bonding": 2, "is_polar": false, "nearest_neighbours_Å": {"As–Se": 2.39}, "neighbours": {"As1, As2, As3 and As4": "3 Se at 2.39 to 2.42 Å [AsSe₃ trigonal pyramid]", "Se1, Se2, Se3, Se4, Se5 and Se6": "2 As at 2.39 to 2.42 Å (98 to 103° apart)"}, "lowest_mixture_of_other_formulas": [{"formula": "AsSe2", "space_group": "C2", "share_of_atoms": 0.6, "formation_energy_eV_per_atom": -0.099, "structure_is_from": "Alexandria"}, {"formula": "As4Se4", "space_group": "P2_1/c", "share_of_atoms": 0.4, "formation_energy_eV_per_atom": -0.108, "structure_is_from": "the Materials Project"}], "energy_above_that_mixture_meV_per_atom": -13}, "measured": ["Measured on As2Se3 (P21/c): band gap 1.99 eV (single crystal, 10 K, electroabsorption).", "Measured on As2Se3 (phase not stated): cohesive energy 2.93 eV per atom (heats of formation).", "Measured on As2Se3 (amorphous): density 4.6 g/cm³.", "Measured on As2Se3 (amorphous, glass): density 4.69 g/cm³.", "Measured on As2Se3 (amorphous): density 4.63 g/cm³.", "Measured on As2Se3 (P21/c): formation enthalpy -85.9 kJ/mol (at 298 K, by fluorine combustion calorimetry).", "Measured on As2Se3 (phase not stated): formation enthalpy -102.6 kJ/mol.", "Measured on As2Se3 (amorphous): optical gap 1.8 eV (approximate).", "Measured on As40Se60 (amorphous): optical gap 1.77 eV.", "Measured on As2Se3 (phase not stated): smallest direct gap 2.2 eV (single crystal, optical absorption and photoconduction).", "Measured on As2Se3 (phase not stated): smallest direct gap 2.0 eV (single crystal, 300 K, optical absorption).", "Measured on As2Se3 (P21/c): volume 25.62 Å³/atom (diffraction)."], "notes_on_the_results": {"notes": ["Through its 3 Se, each As shares corners with 3 As (As–Se–As 98 to 103°).", "The strongest bonds, judged by their lengths, form layers, and the shortest contact between those is Se–Se at 3.43 Å.", "The crystal lies 21 meV per atom above another structure of this formula, a measured one (COD 9011471) in space group P2_1/c. That structure has a formation energy of −0.137 eV per atom and 26.1 Å³ per atom, and is listed with 20 atoms in its primitive cell. On its own mesh of k-points, that structure's gap is 1.6 eV in r²SCAN+rVV10.", "No moments survive from a start with parallel spins.", "The band gap is indirect, from Γ to a point near k = (0.36, −0.39, 0). The least direct gap lies at a point near k = (0.2, −0.17, 0). Here k is in the reciprocal axes of the conventional cell."]}, "run_times": {"relaxation_and_ground_state": ["The learned potential PET-MAD, first guess at the structure, which DFT may not use (20 atoms): 16 s on 4 vCPUs (AMD EPYC).", "r²SCAN+rVV10 single point (20 atoms, 16 k-points, spin-polarised): 13 s on 16 vCPUs (AMD EPYC).", "r²SCAN+rVV10 relaxation, 2 runs (20 atoms): 21 s (72 k-points, 2 steps) and 28 s (16 k-points, 10 steps) on 16 vCPUs (AMD EPYC).", "r²SCAN+rVV10 single point with band energies, 3 runs (20 atoms, 24 k-points): from 25 s (bands at 84 k-points) to 57 s (bands at 51 k-points) on 16 vCPUs, summing to 1.9 min.", "Together these used 47 vCPU-minutes."]}}